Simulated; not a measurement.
{"formula": "Cu6TaNbSe8", "space_group": "F-43m", "property": "lattice thermal conductivity", "of": {"temperature_K": 600}, "method": {"name": "the phonons' Boltzmann equation with three-phonon, four-phonon and isotope scattering, and wave-like tunnelling between branches, on forces from r²SCAN", "program": "The DFT code, phono3py 4.13 and FourPhonon 1.3, with our own scripts for the force constants", "known_error": "In our test of r²SCAN near 300 K on 7 crystals with such strongly damped phonons, it was typically a factor of 1.4 from the measured value, and mostly too low."}, "notes": ["Ta and Nb are ordered here on sites with like surroundings, over which a real sample may mix them at random. The conductivity is the ordered model's. Scattering by disorder is left out, so the disordered alloy's may be several times lower, above all where it mixes unlike masses.", "The conductivity is a mean over directions, for the perfect lattice as it is at 0 K, whether or not that survives to this temperature.", "The force constants were fitted to the forces in 54 randomly displaced supercells, with Born charges found by perturbation theory with r²SCAN.", "The strongest bonds set the cubic forces' share, which says little of a loosely held atom.", "The carriers' medians are weighted by the heat that each mode carries, and that of the free path needn't be the product of the other two. These medians follow whichever modes still carry the heat, so more scattering can raise them.", "Branches are counted from the lowest at each wavevector.", "The phonons' mesh has 343 wavevectors, and a listed mode's share of the heat is that of all its equivalent wavevectors together. The modes nearest Γ also stand for the longer waves that the mesh misses, so their shares, and those of the lowest frequencies, depend on the mesh. The four-phonon rates are sampled at random, so the lifetime and share of a mode that is scattered mostly that way can be far off.", "Tunnelling between branches is in the conductivity, and is left out of the shares of the heat and of the medians.", "An element's sites are numbered in the order in which the structure lists them.", "Wavevectors q are in the reciprocal axes of the conventional cell.", "The values leave out spin–orbit coupling.", "The remaining notes are on the crystal's structure and ground state.", "r²SCAN puts Cu's and Ag's filled d levels too high, so such a compound's gap is typically 0.6 to 1.1 eV too narrow, and can close."], "caution": "Some of these results are doubtful; see the notes after them.", "values": {"conductivity_W_per_m_K": 2.6, "isotopically_pure_conductivity_W_per_m_K": 2.7, "conductivity_in_100_nm_grains_W_per_m_K": 1.5, "frequency_below_which_heat_is_carried_in_100_nm_grains_cm-1": {"50%": 37, "90%": 68}, "percent_of_heat_by_the_lowest_three_branches_in_100_nm_grains": 71, "lattice_thermal_diffusivity_mm2_per_s": 1.5, "isochoric_heat_capacity_MJ_per_m3_K": 1.8, "heat_carriers": {"median_free_path_nm": 69, "median_speed_km_per_s": 1.9, "median_lifetime_ps": 34, "percent_of_heat_capacity_that_carries_half_the_heat": 0.59}, "frequency_below_which_heat_is_carried_cm-1": {"50%": 26, "90%": 56}, "percent_of_heat_by_frequency_cm-1": {"0 to 20": 20, "20 to 30": 39, "30 to 40": 16, "40 to 50": 11, "50 to 60": 7, "60 to 70": 3, "70 to 80": 2, "over 80": 3}, "percent_of_heat_by_branch": {"1": 30, "2": 26, "3": 27, "4": 5, "5": 4, "6": 2, "7 to 48": 6}, "modes_that_carry_the_most_heat": [{"branch": 3, "at": "q = (1/7, 1/7, 1/7)", "equivalent_wavevectors": 8, "frequency_cm-1": 24, "speed_km_per_s": 3.2, "lifetime_ps": 88, "percent_of_heat": 17.0}, {"branch": 1, "at": "q = (1/7, 1/7, 1/7)", "equivalent_wavevectors": 8, "frequency_cm-1": 16, "speed_km_per_s": 2.1, "lifetime_ps": 80, "percent_of_heat": 6.8}, {"branch": 2, "at": "q = (1/7, 1/7, 1/7)", "equivalent_wavevectors": 8, "frequency_cm-1": 16, "speed_km_per_s": 2.1, "lifetime_ps": 80, "percent_of_heat": 6.8}, {"branch": 1, "at": "q = (2/7, 2/7, 0)", "equivalent_wavevectors": 12, "frequency_cm-1": 22, "speed_km_per_s": 1.8, "lifetime_ps": 92, "percent_of_heat": 6.7}, {"branch": 2, "at": "q = (3/7, 1/7, 1/7)", "equivalent_wavevectors": 24, "frequency_cm-1": 28, "speed_km_per_s": 2.0, "lifetime_ps": 34, "percent_of_heat": 5.7}, {"branch": 1, "at": "q = (3/7, 1/7, 1/7)", "equivalent_wavevectors": 24, "frequency_cm-1": 26, "speed_km_per_s": 1.7, "lifetime_ps": 42, "percent_of_heat": 5.0}, {"branch": 3, "at": "q = (2/7, 2/7, 0)", "equivalent_wavevectors": 12, "frequency_cm-1": 38, "speed_km_per_s": 2.9, "lifetime_ps": 18, "percent_of_heat": 3.2}, {"branch": 1, "at": "q = (2/7, 0, 0)", "equivalent_wavevectors": 6, "frequency_cm-1": 15, "speed_km_per_s": 1.7, "lifetime_ps": 79, "percent_of_heat": 3.2}], "heat_capacity_weighted_anharmonic_linewidth_percent_of_frequency": 5.6, "that_linewidth_without_four_phonon_scattering_percent": 2.4, "cubic_forces_at_classical_thermal_displacements_percent_of_harmonic": 27, "four_phonon_percent_of_heat_carrying_phonons_scattering": 18, "tunnelling_percent_of_conductivity": 5}, "structure": {"cell": {"a": 11.33}, "sites": [["Cu", "24f", 0.2503, 0, 0], ["Ta", "4a", 0, 0, 0], ["Nb", "4b", 0.5, 0.5, 0.5], ["Se", "16e", 0.1245, 0.1245, 0.1245], ["Se", "16e", 0.6247, 0.6247, 0.6247]], "relaxed_in": "r²SCAN", "starting_structure": "a calculated one from the Materials Project"}, "ground_state": {"method": "r²SCAN", "program": "dft", "energy_above_hull_meV_per_atom": 0, "magnetic_order": "none"}, "notes_on_the_results": {"notes": ["The conductivity would be 22% higher without four-phonon scattering, and 1% lower in the relaxation-time approximation.", "Our own correction for the longest sound waves, which phono3py's mesh samples poorly, gives 19% of the conductivity.", "The grains' walls are taken to scatter every phonon. The conductivity in grains includes 0.14 W/(m K) of tunnelling, which was calculated again with the walls' scattering added to the modes' widths.", "Tunnelling isn't calculated again for the mean values without four-phonon scattering and with one isotope of each element, but is held at 0.14 W/(m K).", "By the fitted force constants, the lowest optical mode at Γ is 43 cm⁻¹, with 51% of its kinetic energy on Cu and 49% on Se (25% on Se1 and 25% on Se2); and the lowest mode of the waves that double the cell, at X, is 38 cm⁻¹, moving the atoms mostly across the wavevector, with 47% of its kinetic energy on Se (24% on Se1 and 23% on Se2), 31% on Cu and 15% on Ta. Under 40 cm⁻¹ the fit can be off by tens of cm⁻¹, and can hide a weak instability. A mode can be low because its atoms are heavy, so these shares needn't show which atom is held most loosely.", "At 600 K its phonons are strongly damped. Heat then also shifts their frequencies, which is left out, and can change the value by a third or more.", "A separate calculation of its harmonic spectrum, by frozen waves, found no imaginary mode at its own wavevectors."]}, "run_times": {"this_property": ["Drawing of randomly displaced supercells: 2 s on 4 vCPUs (AMD EPYC).", "r²SCAN single point, 6 runs (48 atoms, 4 k-points): 25 to 33 s each on 4 vCPUs (AMD EPYC), summing to 2.7 min.", "r²SCAN single point, 52 runs: from 17 s (64 atoms, 4 k-points) to 81 s (80 atoms, 12 k-points) on 16 vCPUs (AMD EPYC), summing to 26 min.", "r²SCAN DFPT permittivity and Born charges with their ground state (16 atoms, 4×4×4 k-mesh, further k-points of its own for the field's response): 22 s on 16 vCPUs (AMD EPYC).", "phono3py and FourPhonon, phonon Boltzmann transport with three-phonon scattering and randomly sampled four-phonon processes, after a fit of force constants to given forces (16 atoms, 343 three-phonon q-points): 70 s on 16 vCPUs (AMD EPYC).", "Together these used 7.4 vCPU-hours."]}}